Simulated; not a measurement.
{"formula": "AgSbI", "space_group": "P-1", "property": "one free layer's structure and bands, and the energy to peel it off the crystal", "method": {"name": "r²SCAN+rVV10, with HSE06 for the gap that is marked so", "program": "dft", "known_error": "In our tests its exfoliation energies lay within the wide scatter of measurements for three crystals and 35% under the one measurement for a fourth, the gaps of 11 monolayers were on average a fifth narrower than tunnelling spectra give on a substrate (which itself narrows them), and the ionisation energies of three dichalcogenides were within 0.15 eV of the usual values on a substrate, so that with the narrow gaps their affinities came out 0.4 to 0.6 eV too large, while wide-gap BN's ionisation energy was 1.5 eV too small. Those tests were all without HSE06."}, "notes": ["Here k is in the reciprocal vectors of the layer's cell.", "The layer's other figures leave out spin–orbit coupling.", "The layer was relaxed with about 14 Å of vacuum between its images, keeping its symmetry, and wasn't tested for distortions or unstable vibrations. Its cell is converged to about 0.3% by its stress, with any steps made between relaxations in fixed cells.", "The space group and the ground state are the bulk crystal's, as are the sizes of the errors in the later notes, though their warnings about the method hold for the layer too.", "The remaining notes are on the crystal's structure and ground state.", "r²SCAN+rVV10 puts Cu's and Ag's filled d levels too high, so such a compound's gap is typically 1 to 2 eV too narrow, and can close."], "caution": "Some of these results are doubtful; see the notes after them.", "values": {"exfoliation_energy_meV_per_Å2": 17.1, "exfoliation_energy_meV_per_atom": 88, "layer_band_gap_eV": 1.06, "layer_gap_is_direct": false, "layer_least_direct_gap_eV": 1.44, "layer_valence_top_at": "a point near k = (0.04, −0.11)", "layer_conduction_bottom_at": "k = (0.5, 0)", "layer_band_gap_hse06_eV": 1.44, "layer_band_gap_with_spin_orbit_eV": 0.96, "layer_ionisation_energy_eV": 5.92, "layer_electron_affinity_eV": 4.86, "layer_magnetic_order": "none", "layer_thickness_between_outermost_nuclei_Å": 4.07, "layer_strain_when_freed_percent": {"least": -1.9, "greatest": 0.4}, "layer_spacing_in_the_crystal_Å": 6.21, "shortest_contact_between_layers_Å": 3.92}, "structure": {"free_layer": {"layer_group_in_its_standard_setting": "p-1", "cell": {"a": 4.189, "b": 7.335, "gamma": 99.78}, "columns": ["element", "x", "y", "height_Å"], "atoms": [["Ag", 0.1245, 0.3225, -0.48], ["Ag", 0.8755, 0.6775, 0.48], ["Sb", 0.2389, 0.9656, -0.946], ["Sb", 0.7611, 0.0344, 0.946], ["I", 0.659, 0.4801, -2.036], ["I", 0.341, 0.5199, 2.036]], "relaxed_in": "r²SCAN+rVV10"}, "bulk_crystal": {"cell": {"a": 4.25, "b": 7.338, "c": 7.384, "alpha": 115.26, "beta": 105.11, "gamma": 99.43}, "sites": [["Ag", "2i", 0.1945, 0.365, 0.2622], ["Sb", "2i", 0.2977, 0.9721, 0.1207], ["I", "2i", 0.1869, 0.352, 0.672]], "relaxed_in": "r²SCAN+rVV10", "starting_structure": "a calculated one from the Alexandria database"}}, "ground_state": {"method": "r²SCAN+rVV10", "program": "dft", "energy_above_hull_meV_per_atom": 62, "magnetic_order": "none"}, "notes_on_the_results": {"notes": ["Where the edges lie is less sure than the gap, since other valleys may come close.", "In HSE06, by the DFT code, at the same positions and without spin–orbit coupling, the layer's gap is 1.44 eV, indirect by 0.32 eV. The crystal's gap in HSE06 is 0.61 eV.", "In the DFT code's r²SCAN+rVV10, the layer's gap is 0.96 eV with spin–orbit coupling and 1.06 eV without.", "The shortest contact between the crystal's layers is Sb–I, which may be partly a chemical bond, unlike those in the van der Waals crystals of our tests.", "The remaining notes are on the crystal's structure and ground state.", "The crystal's relaxation moved far from the starting structure."]}, "run_times": {"this_property": ["r²SCAN+rVV10 single point, 7 runs (6 atoms, 240 k-points): 6 to 12 s each on 16 vCPUs, summing to 70 s.", "r²SCAN+rVV10 single point, 3 runs (6 atoms, cell with vacuum): from 10 s (15 k-points) to 17 s (18 k-points) on 4 vCPUs (Intel Xeon), summing to 44 s.", "r²SCAN+rVV10 relaxation in a fixed cell, 7 runs (6 atoms, 40 k-points, cell with vacuum): from 7 s to 21 s (both of those: 5 steps) on 16 vCPUs, summing to 90 s.", "r²SCAN+rVV10 single point with band energies, 4 runs (6 atoms, 18 k-points): from 10 s (bands at 79 k-points) to 22 s (bands at 79 k-points, cell with vacuum) on 16 vCPUs, summing to 59 s.", "HSE06 single point with band energies (6 atoms, 30 k-points, bands at 6 k-points): 35 s on 32 vCPUs (Intel Xeon).", "HSE06 single point with band energies (6 atoms, 96 k-points, bands at 6 k-points): 25 s on 16 vCPUs (Intel Xeon).", "HSE06 single point (6 atoms, 96 k-points): 52 s on 16 vCPUs (Intel Xeon).", "r²SCAN+rVV10+SOC single point with band energies (6 atoms, 15 k-points, bands at 15 k-points, cell with vacuum): 20 s on 16 vCPUs (Intel Xeon).", "Together these used 1.8 vCPU-hours."]}}